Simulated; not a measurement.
{"formula": "AgUBr6", "space_group": "C2", "property": "band gap", "method": {"name": "HSE06, without phonons or spin–orbit coupling", "program": "dft", "known_error": "We have no test on such magnets, and in our tests on four magnetic dioxides of actinides HSE06 missed the measured gap by 0.3 eV on average."}, "notes": ["Whether the gap is direct is judged in the zone of the magnetic cell, which is twice as large as the crystal's primitive cell and folds its bands.", "Spin–orbit coupling, which is left out, splits a partly filled f shell, and may change this gap markedly.", "The remaining notes are on the crystal's structure and ground state.", "A partly filled 5f shell has several states in r²SCAN, and a calculation can end in one that is up to 0.1 eV per atom above the lowest, with another gap and another ranking of the magnetic orders.", "The ground state's moments on uranium are the spins alone, without the orbital moments that spin–orbit coupling brings. The real moments on uranium, and their order, may be quite different, or they may vanish.", "r²SCAN puts the filled 5f levels of uranium too high and the empty ones too low, so the real gap may be much wider than r²SCAN's, as it was by 1.5 to 2 eV in our tests of three dioxides.", "r²SCAN+rVV10 can choose the wrong magnetic order, or give one to a crystal that really has none."], "caution": "The crystal's structure or ground state is in some doubt; see the notes after the results.", "structure": {"cell": {"a": 6.801, "b": 11.667, "c": 6.686, "beta": 108.61}, "sites": [["Ag", "2a", 0, 0, 0], ["U", "2b", 0, 0.1505, 0.5], ["Br", "4c", 0.234, 0.3106, 0.753], ["Br", "4c", 0.2426, 0.9849, 0.7433], ["Br", "4c", 0.2377, 0.6562, 0.7292]], "relaxed_in": "r²SCAN+rVV10", "starting_structure": "a calculated one, made by putting other elements into a structure from the Materials Project or the Crystallography Open Database and relaxing it with the learned potential PET-OMat"}, "values": {"band_gap_eV": 2.31, "gap_type": "indirect, but nearly direct", "least_direct_gap_eV": 2.33, "band_gap_with_spin_orbit_eV": null}, "ground_state": {"method": "r²SCAN+rVV10", "program": "dft", "energy_above_hull_meV_per_atom": 0, "band_gap_eV": 1.39, "band_gap_with_spin_orbit_eV": 1.26, "magnetic_order": "antiferromagnetic", "kind_of_order_is_decided_in_this_method": false}, "notes_on_the_results": {"notes": ["HSE06 with spin–orbit coupling isn't set up here for magnets. The change that the coupling makes in r²SCAN+rVV10 would leave a gap of 2.18 eV, but what it does to this partly filled shell there needn't hold in HSE06.", "The remaining notes are on the crystal's structure and ground state.", "The crystal's relaxation moved far from the starting structure.", "The crystal's strongest bonds, judged by their lengths, formed chains before its relaxation, and now form a three-dimensional network.", "The magnetic order is undecided, since the lowest states are too close to rank with confidence.", "The gap depends on the order: in r²SCAN+rVV10 and on the same k-points, another state, with a net moment of 1.0 μB per formula unit, has a gap that is 0.07 eV narrower."]}, "run_times": {"this_property": ["HSE06 single point with band energies (16 atoms, 18 k-points, bands at 8 k-points, spin-polarised): 22 min on 16 vCPUs (AMD EPYC).", "HSE06 single point with band energies (16 atoms, 18 k-points, bands at 8 k-points, spin-polarised): 6.0 min on 32 vCPUs (AMD EPYC).", "PBEsol+U single point, 2 runs (16 atoms, 9 k-points, spin-polarised): 12 to 27 s each on 4 vCPUs.", "PBEsol+U single point (16 atoms, 9 k-points, spin-polarised): 6 s on one H100 GPU.", "PBEsol+U search for the lowest filling of the orbitals (16 atoms, 9 k-points, spin-polarised, light settings): 4.6 min on 4 vCPUs (AMD EPYC 9R45).", "Together these used 9.5 vCPU-hours and 6 s of an H100."]}}